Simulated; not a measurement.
{"formula": "Ta2Se", "space_group": "P4/nmm", "property": "optical response and colour of a metal", "method": {"name": "r²SCAN+rVV10", "program": "dft", "known_error": "In our tests on 21 metals, its reflectance near 633 nm missed the measured one by 4 percentage points in the median, but by 19 to 28 in copper, TiN and AuAl₂, and in an earlier test by 38 in VN."}, "notes": ["The spectrum is that of independent particles, without local fields or spin–orbit coupling. The free electrons' damping isn't calculated, but taken as 0.1 eV. The transitions between bands are smeared by 0.1 eV, and their lifetimes, which would smooth peaks and dips, are left out.", "A reflectance is a flat surface's at normal incidence, and the colour is that of its mirror reflection in daylight. They and ε are means over polarisations. The film is free-standing and has that mean ε, and the sunlight is AM1.5G. The sphere is far smaller than the wavelength, and a value for a range is a mean over photon energy.", "Local fields would change ε most for light polarised perpendicular to its layers.", "The lowest plasmon is taken as the first energy at which ε₁ rises through zero with an ε₂ under 2, or under 5 if that zero is sharp. The strongest peak of energy loss can lie far higher. Over 8 eV ε₁ often grazes zero, so the plasmon can be many eV wide, and another zero could have counted. Its energy hasn't been tested against measurement."], "caution": "The crystal's structure or ground state is in some doubt; see the notes after the results.", "structure": {"origin_choice": 2, "cell": {"a": 3.367, "c": 9.984}, "sites": [["Ta", "2c", 0.25, 0.25, 0.0763], ["Ta", "2c", 0.25, 0.25, 0.7605], ["Se", "2c", 0.25, 0.25, 0.3605]], "relaxed_in": "r²SCAN+rVV10", "starting_structure": "a measured one from the Crystallography Open Database"}, "values": {"unscreened_plasma_energy_of_free_electrons_eV": 2.88, "least_unscreened_plasma_energy_over_polarisations_eV": 2.18, "polarisation_of_plasmon_and_onset": "across c", "lowest_plasmon_eV": 22.16, "interband_onset_eV": null, "reflectance_percent": {"450 nm": 42, "550 nm": 44, "633 nm": 54, "650 nm": 55}, "permittivity_at_633_nm": {"ε1": -2.2, "ε2": 16}, "interband_ε2": {"0.5 eV": 56, "0.75 eV": 37, "1 eV": 33, "1.25 eV": 42, "1.5 eV": 28, "2 eV": 15, "3 eV": 12, "5 eV": 9.6}, "plasmonic_quality_−ε1/ε2_at_633_nm": 0.14, "colour_CIELAB": {"L*": 74, "a*": 4, "b*": 5, "C*": 7}, "sunlight_absorbed_by_an_opaque_piece_percent": 45, "daylight_through_a_10_nm_film_percent": 32, "width_of_hyperbolic_range_eV": 0.0, "absorption_of_a_small_sphere_in_water_um2_per_um3": {"400 to 700 nm": 15, "700 to 1350 nm": 4.4}, "mean_interband_ε2_from_800_to_2500_nm": 37}, "ground_state": {"method": "r²SCAN+rVV10", "program": "dft", "energy_above_hull_meV_per_atom": 0, "magnetic_order": "none"}, "notes_on_the_results": {"notes": ["The free electrons' plasma energy is 2.88 eV (3.2 across c and 2.2 along c). The plasmon is given for light polarised across c, where the crystal conducts best. That polarisation's ε₁ first rises through zero at 0.88 eV, but with an ε₂ of 38 that is too damped to count as a plasmon. The lowest zero that is sharp, or has little loss, is the plasmon at 22.16 eV.", "Up to 8 eV, the mean ε₂ of the transitions between bands has local peaks of 14 at 4.4 eV and 14 at 5.6 eV. For light polarised across c, the ε₂ of the transitions between bands is already over 1 at 0.3 eV, the lowest energy that is looked at, so no onset is given. A clear window, in which it stays under 1 just above the plasmon, is looked for only where the plasmon lies under 5 eV.", "At 633 nm, by axis, ε is −5.1 + 16i across c and 3.4 + 17i along c. Depending on the polarisation, it reflects 57% across c and 48% along c, a contrast of 10 points by the unrounded values.", "Between 0.5 and 5 eV, a small sphere of it in water absorbs with its most prominent peak at 4.91 eV, where its cross-section for each volume is 44 μm² per μm³ and ε is 1.4 + 8.9i for the polarisation that absorbs most. The sphere's plasmon needs ε₁ near −3.5 and a small ε₂.", "From 1.27 eV to 2.15 eV, ε₁ is negative for one polarisation and positive for another, and that is the widest of several such stretches. But to count as hyperbolic it has to be larger in size than ε₂ in both, and no such range is 0.05 eV wide. Within that stretch it comes nearest at 1.42 eV, where ε is −12 + 38i across c and 8.1 + 25i along c.", "The remaining notes are on the crystal's structure and ground state.", "Learned potentials relaxed some other structures of this formula and put them higher, and DFT didn't calculate them, so one may still be lower."]}, "run_times": {"this_property": ["r²SCAN+rVV10 single point with independent-particle optics (6 atoms, 486 k-points, 54 empty bands): 4.9 min on 4 vCPUs (AMD EPYC)."]}}